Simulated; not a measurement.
{"formula": "SrCu4P2", "space_group": "P4_2/mnm", "property": "optical response and colour of a metal", "method": {"name": "r²SCAN", "program": "dft", "known_error": "In our tests on 21 metals, its reflectance near 633 nm missed the measured one by 4 percentage points in the median, but by 19 to 28 in copper, TiN and AuAl₂, and in an earlier test by 38 in VN."}, "notes": ["The spectrum is that of independent particles, without local fields or spin–orbit coupling. The free electrons' damping isn't calculated, but taken as 0.1 eV. The transitions between bands are smeared by 0.1 eV, and their lifetimes, which would smooth peaks and dips, are left out.", "A reflectance is a flat surface's at normal incidence, and the colour is that of its mirror reflection in daylight. They and ε are means over polarisations. The film is free-standing and has that mean ε, and the sunlight is AM1.5G. The sphere is far smaller than the wavelength, and a value for a range is a mean over photon energy.", "r²SCAN puts the filled d bands of Cu too high, so any transitions from them begin too low, in a true metal by some tenths of an eV.", "The lowest plasmon is taken as the first energy at which ε₁ rises through zero with an ε₂ under 2, or under 5 if that zero is sharp. The strongest peak of energy loss can lie far higher. Over 8 eV ε₁ often grazes zero, so the plasmon can be many eV wide, and another zero could have counted. Its energy hasn't been tested against measurement."], "caution": "The crystal's structure or ground state is in some doubt; see the notes after the results.", "values": {"unscreened_plasma_energy_of_free_electrons_eV": 3.13, "least_unscreened_plasma_energy_over_polarisations_eV": 2.63, "polarisation_of_plasmon_and_onset": "along c", "lowest_plasmon_eV": 15.88, "interband_onset_eV": null, "reflectance_percent": {"450 nm": 42, "550 nm": 48, "633 nm": 47, "650 nm": 46}, "permittivity_at_633_nm": {"ε1": 8.3, "ε2": 18}, "interband_ε2": {"0.5 eV": 9.8, "0.75 eV": 10, "1 eV": 21, "1.25 eV": 17, "1.5 eV": 13, "2 eV": 18, "3 eV": 10, "5 eV": 7.5}, "colour_CIELAB": {"L*": 75, "a*": -4, "b*": 5, "C*": 7}, "sunlight_absorbed_by_an_opaque_piece_percent": 54, "daylight_through_a_10_nm_film_percent": 26, "width_of_hyperbolic_range_eV": 0.0, "absorption_of_a_small_sphere_in_water_um2_per_um3": {"400 to 700 nm": 15, "700 to 1350 nm": 6.2}, "mean_interband_ε2_from_800_to_2500_nm": 14}, "structure": {"cell": {"a": 7.429, "c": 3.808}, "sites": [["Sr", "2a", 0, 0, 0], ["Cu", "8i", 0.1609, 0.5827, 0], ["P", "4f", 0.2793, 0.2793, 0]], "relaxed_in": "r²SCAN", "starting_structure": "a calculated one from the Alexandria database"}, "ground_state": {"method": "r²SCAN", "program": "dft", "energy_above_hull_meV_per_atom": 34, "magnetic_order": "none"}, "notes_on_the_results": {"notes": ["The free electrons' plasma energy is 3.13 eV (2.6 across c and 3.9 along c). The plasmon is given for light polarised along c, where the crystal conducts best. That polarisation's ε₁ first rises through zero at 0.87 eV, but with an ε₂ of 18 that is too damped to count as a plasmon. The lowest zero that is sharp, or has little loss, is the plasmon at 15.88 eV.", "Up to 8 eV, the mean ε₂ of the transitions between bands has local peaks of 21 at 1.0 eV and 17 at 2.0 eV. For light polarised along c, the ε₂ of the transitions between bands is already over 1 at 0.3 eV, the lowest energy that is looked at, so no onset is given. A clear window, in which it stays under 1 just above the plasmon, is looked for only where the plasmon lies under 5 eV.", "At 633 nm, depending on the polarisation, it reflects 49% across c and 43% along c, a contrast of 6 points.", "Between 0.5 and 5 eV, a small sphere of it in water absorbs with its most prominent peak at 1.40 eV, where its cross-section for each volume is 8.9 μm² per μm³ and ε is 0.21 + 8.1i for the polarisation that absorbs most. By 5 eV that cross-section has risen further, to 53. The sphere's plasmon needs ε₁ near −3.5 and a small ε₂.", "From 5.75 eV to 6.42 eV, ε₁ is negative for one polarisation and positive for another, and that is the widest of several such stretches. But to count as hyperbolic it has to be larger in size than ε₂ in both, and no such range is 0.05 eV wide. Within that stretch it comes nearest at 6.34 eV, where ε is 0.33 + 6.9i across c and −0.32 + 6.7i along c.", "The remaining notes are on the crystal's structure and ground state.", "Another structure of this formula, one from OQMD in space group R-3m, lies 21 meV per atom below the crystal."]}, "run_times": {"this_property": ["r²SCAN single point with independent-particle optics (14 atoms, 256 k-points, 172 bands, k·p interpolation between the k-points): 3.0 min on 4 vCPUs (Intel Xeon)."]}}